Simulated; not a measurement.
{"formula": "InGa2As3", "space_group": "Cc", "property": "vacancy", "of": {"defect": "Ga vacancy", "site": ["Ga", "4a", 0.0003, 0.417, -0.0001], "ends_as": "As on Ga's site beside a vacancy of As", "charge": 0}, "method": {"name": "r²SCAN+rVV10 supercell, relaxed in a fixed cell", "program": "dft", "known_error": "In 25 pure metals the vacancy's energy was 0.3 eV from the measured one on average and up to 1.1 eV off, and five vacancies other than O's in compounds with a gap were 0.2 to 1.1 eV too low; no alloy or metallic compound was checked, and of magnetic compounds only two oxides, whose O vacancies were 0.3 and 0.9 eV too high."}, "notes": ["It is in a supercell of 60 atoms that repeats every 11.5 Å.", "In the compound the chemical potential of Ga is at most its element's, and wherever it is lower, the vacancy costs less by as much.", "Only the neutral defect was calculated, though in a crystal with a gap a charged one may cost less.", "An element's sites are numbered in the order in which the structure lists them."], "caution": "The crystal's structure or ground state is in some doubt; see the notes after the results.", "structure": {"cell": {"a": 7.085, "b": 12.295, "c": 7.073, "beta": 109.27}, "sites": [["In", "4a", 0, 0.086, 0], ["Ga", "4a", 0.0003, 0.417, -0.0001], ["Ga", "4a", 0.4992, 0.246, -0.0006], ["As", "4a", 0.364, 0.4071, 0.1102], ["As", "4a", 0.3675, 0.2399, 0.6302], ["As", "4a", 0.3918, 0.0817, 0.1321]], "relaxed_in": "r²SCAN+rVV10", "starting_structure": "a calculated one from the Alexandria database"}, "values": {"formation_energy_with_its_atom_put_in_its_element_eV": 3.55, "the_same_with_no_atom_moved_eV": 3.99, "element_as": "α-Ga (space group Cmce)", "change_of_net_moment_muB": null}, "ground_state": {"method": "r²SCAN+rVV10", "program": "dft", "energy_above_hull_meV_per_atom": 11, "magnetic_order": "none"}, "notes_on_the_results": {"notes": ["Of the sites that DFT relaxed, the cheapest is Ga1.", "Relaxing moves the nearest atoms: 4 As by up to 2.25 Å inwards. One As atom moves into the empty site and leaves its own, so the defect is an antisite beside a vacancy of As. The distances that shorten by 0.4 Å or more, to under 3.6 Å, are 2 As–As from 4.01 to 2.51 Å, 1 As–As from 3.90 to 2.53 Å, 1 In–In from 4.12 to 3.07 Å and 1 Ga–In from 4.10 to 3.02 Å.", "It has a moment of 0.33 μB. This cell's electrons don't divide between the spins in whole numbers, as a lone defect's would, so its moment is unsure. The crystal's gap in r²SCAN+rVV10 is 0.64 eV, and the vacancy leaves 1.0 electrons in it, about 0.4 eV above the valence band (from 0.3 to 0.9 eV in this cell).", "A learned potential (PET-OMat) gave DFT its first guesses, and found no other low minimum by pushing the atoms around this vacancy. 16 further starting structures for DFT had a new bond between two of the vacancy's anions, or one anion moved into the empty site. One of the second kind gave the lowest form. Also relaxed: Ga2 from a starting structure with an anion in the empty site, 0.02 eV higher (its largest move is As's 2.27 Å, its shortest new contact is As–As at 2.49 Å and its highest filled level lies about 0.4 eV above the valence band); Ga1 from its first guess, 0.02 eV higher (its largest move is As's 0.37 Å and its shortest new contact is As–As at 3.31 Å); Ga2 from its first guess, 0.04 eV higher (its largest move is As's 0.34 Å); Ga1 from a starting structure with an anion in the empty site, 0.17 eV higher; Ga1 from a starting structure with an anion in the empty site, 0.21 eV higher; Ga1 from a starting structure with an anion in the empty site, 0.27 eV higher; Ga2 from a starting structure with an anion in the empty site, 0.28 eV higher; Ga2 from a starting structure with bonded anions, 0.43 eV higher.", "The remaining notes are on the crystal's structure and ground state.", "At its size, the gap in r²SCAN+rVV10 is typically 20 to 40% too narrow, by our tests, and can be under half the real one."]}, "run_times": {"this_property": ["The learned potential PET-OMat, relaxations of a supercell with a vacancy (59 atoms, 2 defect positions): 38 s on 16 vCPUs (AMD EPYC).", "r²SCAN+rVV10 relaxation in a fixed cell, 28 runs (9 k-points): from 50 s (59 atoms, 4 steps) to 2.2 min (59 atoms, spin-polarised, 7 steps) on 16 vCPUs (AMD EPYC), summing to 39 min.", "r²SCAN+rVV10 single point, 48 runs: from 16 s (12 atoms, 150 k-points) to 2.8 min (59 atoms, 30 k-points, spin-polarised) on 16 vCPUs (AMD EPYC), summing to 70 min.", "r²SCAN+rVV10 single point (12 atoms, 45 k-points): 12 s on 4 vCPUs (AMD EPYC).", "Together these used 29 vCPU-hours.", "Its runs, timed or not, include those on the perfect crystal, but not any shared ones behind its element's energy."]}}